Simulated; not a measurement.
{"formula": "Eu(OH)Br", "space_group": "C2/m", "property": "Bader charges", "method": {"name": "r²SCAN, with Bader's analysis of the density", "program": "our DFT code", "known_error": "In our tests on over 100 crystals, our DFT code's and VASP's mean charges of an element differed by 0.01 e in the median, and by about 0.3 e at most, in perchlorates, where our DFT code's match a calculation with all the electrons."}, "notes": ["A Bader charge is not an oxidation state: in a salt it's usually smaller, and in an alloy it also counts how the atoms share the space.", "Our own script averages the atoms' charges, and gives any maximum of the density on a bond between two like atoms of a non-metal or metalloid to those atoms.", "The remaining notes are on the crystal's structure and ground state.", "r²SCAN can make the volume of a compound of divalent Eu 5% too small.", "r²SCAN puts europium's filled 4f states too high, so the real gap may be much wider than r²SCAN's.", "r²SCAN can choose the wrong magnetic order, or give one to a crystal that really has none."], "caution": "The crystal's structure or ground state is in some doubt; see the notes after the results.", "values": {"mean_charges_e": {"Eu": 1.59, "O": -1.34, "H": 0.56, "Br": -0.81}, "mean_basin_volumes_Å3": {"Eu": 20.5, "O": 17.2, "H": 3.0, "Br": 39.3}}, "structure": {"cell": {"a": 11.011, "b": 4.235, "c": 7.213, "beta": 107.3}, "sites": [["Eu", "4i", 0.198, 0, 0.2692], ["O", "4i", 0.3509, 0, 0.5967], ["H", "4i", 0.4413, 0, 0.6154], ["Br", "4i", 0.1062, 0, 0.8151]], "relaxed_in": "r²SCAN", "starting_structure": "a calculated one, made by putting other elements into a structure from the Materials Project or the Crystallography Open Database and relaxing it with the learned potential PET-OMat"}, "ground_state": {"method": "r²SCAN", "program": "our DFT code", "energy_above_hull_meV_per_atom": 0, "magnetic_order": "ferromagnetic"}, "notes_on_the_results": {"notes": ["The remaining notes are on the crystal's structure and ground state.", "Going by its formulas, the lowest mixture of competing phases holds more trivalent Eu than the crystal does. r²SCAN binds that ion too weakly, and so puts the crystal too low against that mixture."]}, "run_times": {"this_property": ["Our DFT code, r²SCAN single point with Bader charges (8 atoms, 288 k-points, spin-polarised): 31 s on 16 vCPUs (Intel Xeon)."]}}